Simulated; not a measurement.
{"formula": "VP4", "space_group": "C2/c", "property": "relaxed structure and formation energy", "method": {"name": "r²SCAN", "program": "dft", "known_error": "On magnetic metals in our tests, it missed measured formation enthalpies by 0.08 eV per atom and volumes by 2% on average. Its competing phases and elements may have used any of our builds. Put on one zero, their energies agreed within 0.13 meV per atom in nine of ten, but about one magnetic run in fifty ended in another state."}, "notes": ["A learned potential took the relaxation's first steps, and DFT finished it. No distortion of lower symmetry was looked for, except any that an order of spins or orbitals brings, so the crystal may be unstable against one.", "The hull is built from a list of measured and predicted phases of these elements, in the same method. Most of those were relaxed by a learned potential and then loosely by DFT, which in a few left the potential's cell as it was.", "In our tests the cohesive energies of 22 transition metals missed by 0.4 eV per atom on average, and a compound carries its elements' errors in proportion.", "The states at the Fermi level are averaged over about 0.1 eV.", "A label such as V1 counts that element's sites, in the structure's order.", "A crystal with this formula and space group has been made, but this one began from another, predicted structure, and needn't have the same arrangement of atoms.", "The formation energy is relative to bcc V and black P (measured enthalpies usually start from red P or else from white P, which lies higher).", "r²SCAN can give a metal moments that are too large, or that the real one lacks, and can choose the wrong order."], "structure": {"cell": {"a": 5.285, "b": 11.087, "c": 11.179, "beta": 94.63}, "sites": [["V", "4c", 0.25, 0.25, 0], ["V", "4e", 0, 0.6155, 0.25], ["P", "8f", 0.0577, 0.4121, 0.5418], ["P", "8f", 0.0687, 0.0924, 0.5279], ["P", "8f", 0.1911, 0.2692, 0.2187], ["P", "8f", 0.1941, 0.0449, 0.7181]], "relaxed_in": "r²SCAN", "before_relaxation": {"source": "a guess, made by putting other elements into another crystal's structure, and relaxing or resizing it with learned potentials", "space_group": "C2/c", "cell": {"a": 5.267, "b": 11.006, "c": 10.965, "beta": 95.83}, "sites": [["V", "4c", 0.25, 0.25, 0], ["V", "4e", 0, 0.6185, 0.25], ["P", "8f", 0.0562, 0.4096, 0.5403], ["P", "8f", 0.0633, 0.0954, 0.5266], ["P", "8f", 0.1894, 0.271, 0.2154], ["P", "8f", 0.1945, 0.0424, 0.7187]]}}, "values": {"formation_energy_eV_per_atom": -0.425, "energy_above_hull_meV_per_atom": 21, "cohesive_energy_eV_per_atom": 4.07, "band_gap_eV": 0.0, "states_at_fermi_level_per_eV_per_atom": 0.24, "unenhanced_sommerfeld_coefficient_mJ_per_K2_per_mol_of_atoms": 0.58, "density_g_per_cm3": 3.56, "volume_Å3_per_atom": 16.32, "magnetic_order": "ferrimagnetic", "kind_of_order_is_decided_in_this_method": true, "net_moment_μB_per_formula_unit": 0.5, "dimensions_of_bonding": 3, "is_polar": false, "nearest_neighbours_Å": {"P–P": 2.18, "V–P": 2.37}, "neighbours": {"V1": "6 P (2 at 2.43, 2 at 2.44 and 2 at 2.50 Å) [VP₆ octahedron, angles 87 to 93°]", "V2": "6 P (2 at 2.37, 2 at 2.39 and 2 at 2.41 Å) [VP₆ octahedron, angles 84 to 95°]", "P1": "2 P at 2.18 and 2.23 Å and 2 V at 2.39 and 2.44 Å", "P2": "3 P (1 at 2.18 and 2 at 2.24 Å) and 1 V at 2.43 Å", "P3": "2 P at 2.19 and 2.25 Å and 2 V at 2.37 and 2.50 Å", "P4": "3 P (1 at 2.23, 1 at 2.24 and 1 at 2.25 Å) and 1 V at 2.41 Å"}, "shortest_distances_of_other_pairs_Å": {"V–V": 3.34}, "lowest_mixture_of_other_formulas": [{"formula": "VP2", "space_group": "C2/m", "share_of_atoms": 0.6, "formation_energy_eV_per_atom": -0.66, "structure_is_from": "the Materials Project"}, {"formula": "P", "space_group": "P2/c", "share_of_atoms": 0.4, "formation_energy_eV_per_atom": -0.02, "lies_below_the_elements_reference": true}], "energy_above_that_mixture_meV_per_atom": -21}, "notes_on_the_results": {"notes": ["Through its 6 P, each V shares edges with 2 V.", "The crystal lies 21 meV per atom above another structure of this formula, a measured one (COD 1536132) in space group C2/c too but with its atoms arranged differently. That structure has a formation energy of −0.446 eV per atom and 16.6 Å³ per atom, and is listed with 10 atoms in its primitive cell. On its own mesh of k-points, that structure's gap is 0.3 eV in r²SCAN (a full calculation may find another magnetic order, and a gap that differs by about 1 eV).", "The relaxed crystal is itself among the listed phases.", "Its electrons could fill whole bands, but these overlap the next by at least 1.02 eV."]}, "run_times": {"relaxation_and_ground_state": ["The learned potential PET-OMat, first guess at the structure, which DFT may not use (20 atoms): 10 s on 4 vCPUs (AMD EPYC).", "r²SCAN single point (20 atoms, 40 k-points, spin-polarised): 17 s on 4 vCPUs (AMD EPYC).", "r²SCAN single point, 16 runs: from 7 s (20 atoms, 144 k-points, light settings) to 64 s (40 atoms, 72 k-points, spin-polarised, light settings) on 16 vCPUs, summing to 7.1 min.", "r²SCAN relaxation, 4 runs: from 14 s (20 atoms, 147 k-points, 6 steps) to 66 s (40 atoms, 72 k-points, spin-polarised, 7 steps) on 16 vCPUs (AMD EPYC), summing to 3.1 min.", "r²SCAN single point with band energies (20 atoms, 320 k-points, bands at 213 k-points, spin-polarised): 3.5 min on 16 vCPUs (Intel Xeon).", "Together these used 3.7 vCPU-hours."]}}